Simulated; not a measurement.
{"formula": "ZnO", "space_group": "P6_3mc", "property": "the elastic constants, and the bulk, shear and Young's moduli, in a hybrid", "method": {"name": "small strains in a hybrid, starting from the crystal as relaxed in r²SCANh", "program": "dft", "run_in": "r²SCANh", "as_run": ["The DFT code strained the relaxed crystal in r²SCANh. Its stresses are corrected for a coarse k-mesh by runs of r²SCAN."], "in_general": "The crystal is strained slightly along each independent direction, in the hybrid that relaxed it and its own magnetic order. Each cell's atoms are relaxed on a coarse k-mesh, and r²SCAN's change of stress on a fine one corrects for that, except in a magnetic or correlated insulator, or where a strain nearly closes r²SCAN's gap. The moduli are Hill's means at 0 K. The DFT code relaxes the crystal and each strained cell's atoms, and gives the stresses. Our own scripts combine them and fit the constants."}, "notes": ["The DFT code strained the relaxed crystal in r²SCANh. Its stresses are corrected for a coarse k-mesh by runs of r²SCAN."], "structure": {"cell": {"a": 3.231, "c": 5.195}, "sites": [["Zn", "2b", "1/3", "2/3", 0], ["O", "2b", "1/3", "2/3", 0.3801]], "relaxed_in": "r²SCANh", "starting_structure": "a measured one from the Crystallography Open Database"}, "values": {"bulk_modulus_in_GPa": 154, "shear_modulus_in_GPa": 44, "Young's_modulus_in_GPa": 121}, "notes_on_the_results": {"notes": ["Elastic constants in GPa (atoms relaxed under strains of about 1%, x along a and y in the plane of a and b): C₁₁ = 217, C₁₂ = 132, C₁₃ = 115, C₃₃ = 226, C₄₄ = 40.3.", "A polycrystal, by Hill's mean: bulk modulus 154 GPa, shear modulus 44.1 GPa, Young's modulus 121 GPa, Poisson's ratio 0.37.", "Held at the hybrid's lattice and not its own, and with its atoms relaxed, r²SCAN gives a bulk modulus of 154 GPa and a shear modulus of 41.3 GPa."]}, "run_times": {"this_calculation": ["r²SCAN relaxation in a fixed cell for the elastic constants, 5 runs (4 atoms, 486 k-points): from 4 s (2 steps) to 17 s (4 steps) on 4 vCPUs (AMD EPYC), summing to 62 s.", "r²SCANh relaxation in a fixed cell for the elastic constants, 4 runs (4 atoms, 144 k-points): from 19 s to 63 s (both of those: 3 steps) on 16 vCPUs, summing to 2.2 min.", "r²SCAN single point for the elastic constants, 8 runs (4 atoms): from 1 s (144 k-points) to 4 s (486 k-points) on 4 vCPUs (AMD EPYC), summing to 17 s.", "Together these used 40 vCPU-minutes."]}}